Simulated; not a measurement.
{"formula": "Na3Li3CrBr8", "space_group": "C2/m", "property": "electric field gradients and quadrupole couplings", "method": {"name": "r²SCAN+U+rVV10 (U = 1 eV on Cr)", "program": "dft", "known_error": "In our tests on 74 crystals, none a known magnet or with a U, 83 quadrupole couplings lay typically 10% from the measured ones, but small ones can be far off, and in four salts with nearly degenerate d orbitals Fe's Mössbauer splittings were mostly 1.6 to 3 times too large."}, "notes": ["The gradients are for atoms at rest. Vzz is the tensor's principal value of largest size. A coupling is the size of eQVzz/h, for the isotope's tabulated quadrupole moment Q (Stone, IAEA, INDC(NDS)-0833, 2021). A site's number counts its element's sites in the structure's order.", "The gradients are those of the magnetic state, whose order, uneven filling of the orbitals or slight distortion can give a site a gradient or an asymmetry that the structure's symmetry forbids. Where it makes a site's atoms differ, the largest is given. An NQR line leaves out the hyperfine field of that order, which would split it.", "The remaining notes are on the crystal's structure and ground state.", "In our tests on five chlorides and bromides, the gap in r²SCAN with a U was up to 1.5 eV too narrow.", "r²SCAN+U+rVV10 can choose the wrong magnetic order, or give one to a crystal that really has none.", "With a U, an order of the d orbitals can distort a crystal far more than it really does."], "caution": "Some of these results are doubtful; see the notes after them.", "values": {"sites": {"Na1": {"Vzz_1e21_V_per_m2": -0.26, "asymmetry": 0.43, "isotope": "23Na", "quadrupole_coupling_size_MHz": 0.646, "highest_NQR_line_MHz": 0.333}, "Na2": {"Vzz_1e21_V_per_m2": -0.29, "asymmetry": 0.89, "isotope": "23Na", "quadrupole_coupling_size_MHz": 0.738, "highest_NQR_line_MHz": 0.415}, "Li1": {"Vzz_1e21_V_per_m2": -0.011, "asymmetry": 0.92, "isotope": "7Li", "quadrupole_coupling_size_MHz": 0.011, "highest_NQR_line_MHz": 0.006}, "Li2": {"Vzz_1e21_V_per_m2": 0.044, "asymmetry": 0.78, "isotope": "7Li", "quadrupole_coupling_size_MHz": 0.042, "highest_NQR_line_MHz": 0.023}, "Cr": {"Vzz_1e21_V_per_m2": -8.17, "asymmetry": 0.05, "isotope": "53Cr", "quadrupole_coupling_size_MHz": 29.6, "highest_NQR_line_MHz": 14.8}, "Br1": {"Vzz_1e21_V_per_m2": -1.49, "asymmetry": 0.82, "Vzz_axis": "along b", "isotope": "79Br", "quadrupole_coupling_size_MHz": 11.1, "highest_NQR_line_MHz": 6.17}, "Br2": {"Vzz_1e21_V_per_m2": 1.27, "asymmetry": 0.09, "Vzz_axis": "at 49° to its shortest bond (to Li)", "isotope": "79Br", "quadrupole_coupling_size_MHz": 9.5, "highest_NQR_line_MHz": 4.76}, "Br3": {"Vzz_1e21_V_per_m2": 10.6, "asymmetry": 0.1, "Vzz_axis": "towards a neighbouring Cr", "isotope": "79Br", "quadrupole_coupling_size_MHz": 79.3, "highest_NQR_line_MHz": 39.7}}}, "structure": {"cell": {"a": 13.836, "b": 7.802, "c": 8.058, "beta": 124.25}, "sites": [["Na", "2a", 0, 0, 0], ["Na", "4e", 0.25, 0.25, 0], ["Li", "2d", 0, 0.5, 0.5], ["Li", "4f", 0.25, 0.25, 0.5], ["Cr", "2c", 0, 0, 0.5], ["Br", "4i", 0.2556, 0, 0.2691], ["Br", "4i", 0.2559, 0, 0.7401], ["Br", "8j", 0.0053, 0.2383, 0.2812]], "relaxed_in": "r²SCAN+U+rVV10 (U = 1 eV on Cr)", "starting_structure": "a calculated one from the Alexandria database"}, "ground_state": {"method": "r²SCAN+U+rVV10", "program": "dft", "energy_above_hull_meV_per_atom": 14, "magnetic_order": "ferromagnetic"}, "notes_on_the_results": {"notes": ["By Löwdin's projections, Br1's p orbital along the axis of Vzz holds 1.92 electrons, and the two across it 1.91 each on average; Br2's p orbital along the axis of Vzz holds 1.90 electrons, and the two across it 1.91 each on average; Br3's p orbital along the axis of Vzz holds 1.80 electrons, and the two across it 1.91 each on average. These counts move charge from anions to cations, so they compare only between sites with like neighbours, and to about 0.03 electron. In our tests an imbalance of under 0.2 electron followed the gradient poorly.", "Where the asymmetry is near 1, Vzz's sign and axis say little.", "The remaining notes are on the crystal's structure and ground state.", "The crystal's relaxation began in space group R-3m with 15 atoms in the primitive cell, and didn't keep that symmetry.", "The electrons with a U may settle in several states, and this is the lowest that a search found in this cell."]}, "run_times": {"this_property": ["r²SCAN+U+rVV10 single point with electric field gradients (15 atoms, 200 k-points, spin-polarised): 28 s on 16 vCPUs (Intel Xeon).", "r²SCAN+U+rVV10 single point (15 atoms, 200 k-points, spin-polarised): 39 s on 16 vCPUs (Intel Xeon).", "Together these used 18 vCPU-minutes."]}}